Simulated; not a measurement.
{"formula": "CoNiAl2", "space_group": "P4/mmm", "property": "magnetic moments under pressure", "method": {"name": "r²SCAN, from cells of slightly less and more volume with the shape and atoms relaxed, at 0 K", "program": "dft", "known_error": "In our tests of r²SCAN on three strongly magnetic metals, the net moment's fall with pressure was within 12% of the measured one in two of them, but three times too small in YFe₂, and in 29 crystals whose d ln m/d ln V was 1 or more, another meta-GGA found no magnetic order in half, and typically differed by a factor of two in the rest."}, "notes": ["The remaining notes are on the crystal's structure and ground state.", "r²SCAN can give a metal moments that are too large, or that the real one lacks, and can choose the wrong order."], "structure": {"cell": {"a": 2.869, "c": 5.641}, "sites": [["Co", "1a", 0, 0, 0], ["Ni", "1b", 0, 0, 0.5], ["Al", "2h", 0.5, 0.5, 0.2446]], "relaxed_in": "r²SCAN", "starting_structure": "a calculated one from the Materials Project"}, "values": {"log_moment_slope_with_log_volume": 1.91, "hydrostatic_bulk_modulus_GPa": 177}, "ground_state": {"method": "r²SCAN", "program": "dft", "energy_above_hull_meV_per_atom": 0, "magnetic_order": "ferromagnetic"}, "notes_on_the_results": {"notes": ["With 2% less and more volume (steps of 0.02 in ln V), and the shape and atoms relaxed, in the same magnetic order, the pressure changes by +3.70 and −3.38 GPa, which is a bulk modulus of 177 GPa. Each 1% of volume changes a by 0.33% and c by 0.34%.", "The integral of the spin density's size, which is 0.27 μB per atom, changes by −3.74% when squeezed and by +3.91% when stretched, so d ln m/d ln V is 1.91. The net moment changes by −0.024 and +0.025 μB per formula unit."]}, "run_times": {"this_property": ["r²SCAN relaxation in a fixed cell, 5 runs (4 atoms, 4,536 k-points, spin-polarised): from 12 s (1 step) to 15 s (2 steps) on 16 vCPUs, summing to 68 s."]}}